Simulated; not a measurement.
{"formula": "HfAu4", "space_group": "Pnma", "property": "plasma frequency and Fermi velocity", "method": {"name": "r²SCAN", "program": "The DFT code and BoltzTraP2 26.3.1", "known_error": "In our tests on 28 metals, its plasma frequencies missed the measured ones by 13% in the median and were mostly too high, most of all in the magnets Fe and FeSn, at 1.7 and 2.6 times the measured."}, "notes": ["BoltzTraP2 interpolated the bands from 288 irreducible k-points. The sums over the Fermi surface are at 300 K, without spin–orbit coupling. The plasma frequency is Drude's, unscreened. All electrons are taken to have one mean free path λ, which isn't calculated. Correlations that make electrons heavier are left out."], "values": {"plasma_frequency_eV": 3.72, "rms_fermi_velocity_1e5_m_per_s": 5.45, "resistivity_times_mean_free_path_1e-16_ohm_m2": 21.9, "lowest_plasma_frequency_eV": 2.81, "highest_plasma_frequency_eV": 4.7, "resistivity_times_mean_free_path_along_best_axis_1e-16_ohm_m2": 14.6, "resistivity_times_mean_free_path_along_worst_axis_1e-16_ohm_m2": 36.7}, "structure": {"cell": {"a": 5.06, "b": 4.896, "c": 14.4}, "sites": [["Hf", "4c", 0.1554, 0.25, 0.0987], ["Au", "4c", 0.1573, 0.25, 0.9003], ["Au", "4c", 0.1563, 0.25, 0.2983], ["Au", "4c", 0.1604, 0.25, 0.4988], ["Au", "4c", 0.1757, 0.25, 0.6956]], "relaxed_in": "r²SCAN", "starting_structure": "a calculated one from the Open Quantum Materials Database"}, "ground_state": {"method": "r²SCAN", "program": "dft", "energy_above_hull_meV_per_atom": 0, "magnetic_order": "none"}, "notes_on_the_results": {"notes": ["The plasma frequency is 4.70 eV along b, 3.38 along a and 2.81 along c, with a root mean square of 3.72. On their own k-mesh, these sums have 0.32 states per eV and atom at the Fermi level.", "The resistivity times λ is 14.6 × 10⁻¹⁶ Ω m² along b, 24.0 along a and 36.7 along c, with a harmonic mean of 21.9."]}, "run_times": {"this_property": ["r²SCAN single point with band energies, 5 runs (20 atoms, 120 k-points): from 22 s (bands at 54 k-points) to 86 s (bands at 320 k-points) on 16 vCPUs (AMD EPYC), summing to 4.7 min.", "BoltzTraP2, band interpolation and Boltzmann transport, 3 runs (20 atoms, 9 bands): from 4 s (54 irreducible k-points) to 5 s (120 irreducible k-points) on 4 vCPUs (AMD EPYC), summing to 13 s.", "Together these used 75 vCPU-minutes."]}}